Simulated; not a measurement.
{"formula": "Sr5Se4S", "space_group": "I4/mmm", "property": "band gap", "method": {"name": "HSE06, without phonons or spin–orbit coupling, but for the values that name the coupling", "program": "dft", "known_error": "In our tests on 150 semiconductors to which it gave 1 to 4 eV, HSE06 missed the measured gap by 0.3 eV on average, and was up to about 1 eV too narrow in ionic ones."}, "notes": ["HSE06's band edges were sought on its k-mesh, at points where the ground state's bands lie at or near their edges, and where its own levels pointed to a narrower gap. So a place that symmetry doesn't fix is usually taken from those bands, and is only rough.", "The change that spin–orbit coupling makes to the gap is from HSE06 made self-consistent with it.", "In our tests on 16 gaps under 4 eV, HSE06 with the coupling was 0.2 eV narrower than measured on average, and it can be 1 eV narrower in an ionic crystal.", "Coordinates of k are in the reciprocal axes of the conventional cell."], "values": {"band_gap_eV": 3.09, "gap_type": "indirect", "valence_top_at": "Γ", "conduction_bottom_at": "zone-boundary point k = (0, 0, 1)", "least_direct_gap_eV": 3.14, "least_direct_gap_at": "near k = (0, 0, 0.67)", "band_gap_with_spin_orbit_eV": 2.95, "least_direct_gap_with_spin_orbit_eV": 3.0}, "structure": {"cell": {"a": 4.384, "c": 30.978}, "sites": [["Sr", "2a", 0, 0, 0], ["Sr", "4e", 0, 0, 0.1998], ["Sr", "4e", 0, 0, 0.4022], ["Se", "4e", 0, 0, 0.0992], ["Se", "4e", 0, 0, 0.3008], ["S", "2b", 0, 0, 0.5]], "relaxed_in": "r²SCAN+rVV10", "starting_structure": "a calculated one from the Alexandria database"}, "ground_state": {"method": "r²SCAN+rVV10", "program": "dft", "energy_above_hull_meV_per_atom": 7, "band_gap_eV": 2.6, "magnetic_order": "none"}, "notes_on_the_results": {"notes": ["At their nearest, the two edges' k-points lie 0.20 Å⁻¹ apart."]}, "run_times": {"this_property": ["HSE06 single point with band energies, 2 runs (10 atoms, bands at 4 k-points): 18 s (25 k-points) and 25 s (49 k-points) on 16 vCPUs (AMD EPYC).", "r²SCAN+SOC single point with band energies (10 atoms, 25 k-points, with a search for the band edges over many further k-points): 10 s on 16 vCPUs (AMD EPYC).", "HSE06+SOC single point with band energies, 2 runs (10 atoms, 25 k-points): 1.9 min (bands at 1 k-point) and 2.0 min (bands at 2 k-points) on 16 vCPUs (AMD EPYC).", "r²SCAN single point, 2 runs (10 atoms): 8 s (49 k-points) and 16 s (144 k-points) on 4 vCPUs (AMD EPYC).", "r²SCAN single point with band energies, 2 runs (10 atoms, 49 k-points): 11 s (bands at 10 k-points) and 12 s (bands at 33 k-points) on 4 vCPUs (AMD EPYC).", "Together these used 79 vCPU-minutes."]}}